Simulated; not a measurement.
{"formula": "SrAl2Te2Se2", "space_group": "Cccm", "property": "relaxed structure and formation energy", "method": {"name": "r²SCAN+rVV10", "program": "dft", "known_error": "On compounds with a large volume per atom in our tests, it missed measured formation enthalpies by 0.06 eV per atom and volumes by 1.7% on average. Its competing phases and elements may have used any of our builds. Put on one zero, their energies agreed within 0.13 meV per atom in nine of ten, but about one magnetic run in fifty ended in another state."}, "notes": ["A learned potential took the relaxation's first steps, and DFT finished it. No distortion of lower symmetry was looked for, except any that an order of spins or orbitals brings, so the crystal may be unstable against one.", "The values with spin–orbit coupling rest on a further run, with no atom moved. All the others leave it out.", "The hull is built from a list of measured and predicted phases of these elements, in the same method. Most of those were relaxed by a learned potential and then loosely by DFT, which in a few left the potential's cell as it was.", "Our list of phases has no other structure of this formula, so none was compared.", "The gap in r²SCAN+rVV10 is typically 20 to 30% too narrow, by our tests."], "values": {"formation_energy_eV_per_atom": -1.206, "energy_above_hull_meV_per_atom": 27, "cohesive_energy_eV_per_atom": 4.04, "band_gap_eV": 2.5, "gap_is_direct": false, "least_direct_gap_eV": 2.87, "density_g_per_cm3": 4.37, "volume_Å3_per_atom": 30.1, "magnetic_order": "none", "formation_energy_with_spin_orbit_eV_per_atom": -1.2, "band_gap_with_spin_orbit_eV": 2.44, "least_direct_gap_with_spin_orbit_eV": 2.86, "dimensions_of_bonding": 3, "is_polar": false, "nearest_neighbours_Å": {"Al–Se": 2.4, "Al–Te": 2.6, "Sr–Te": 3.36}, "neighbours": {"Sr": "4 Te at 3.36 Å and 4 Se at 3.44 Å", "Al": "2 Se at 2.40 Å and 2 Te at 2.60 and 2.65 Å [AlSe₂Te₂ tetrahedron, angles 97 to 117°]", "Te": "2 Al at 2.60 and 2.65 Å (83° apart) and 2 Sr at 3.36 Å", "Se": "2 Al at 2.40 Å (78° apart) and 2 Sr at 3.44 Å"}, "shortest_distances_of_other_pairs_Å": {"Al–Al": 3.03}, "lowest_mixture_of_other_formulas": [{"formula": "SrAl2Se4", "space_group": "Cccm", "share_of_atoms": 0.5, "formation_energy_eV_per_atom": -1.468, "structure_is_from": "the Materials Project"}, {"formula": "SrAl2Te4", "space_group": "P4/nbm", "share_of_atoms": 0.5, "formation_energy_eV_per_atom": -1.0, "structure_is_by_analogy": true}], "energy_above_that_mixture_meV_per_atom": 27}, "structure": {"cell": {"a": 6.496, "b": 11.502, "c": 11.281}, "sites": [["Sr", "4a", 0, 0, 0.25], ["Al", "8l", 0.0169, 0.2553, 0], ["Te", "8l", 0.2449, 0.9217, 0], ["Se", "8k", 0.25, 0.25, 0.1651]], "relaxed_in": "r²SCAN+rVV10", "before_relaxation": {"source": "a calculated one, made by putting other elements into a structure from the Materials Project or the Crystallography Open Database and relaxing it with the learned potential PET-OMat", "space_group": "Cccm", "cell": {"a": 6.554, "b": 11.619, "c": 11.535}, "sites": [["Sr", "4a", 0, 0, 0.25], ["Al", "8l", 0.017, 0.256, 0], ["Te", "8l", 0.2422, 0.9218, 0], ["Se", "8k", 0.25, 0.25, 0.1629]]}}, "notes_on_the_results": {"notes": ["Through its 4 Te and 4 Se, Sr shares edges with 2 Sr and 4 Al, and corners with 4 Sr and 8 Al. Through its 2 Te and 2 Se, Al shares edges with 2 Sr and 2 Al, and corners with 4 Sr.", "The formation energy is relative to fcc Sr (ferromagnetic in r²SCAN+rVV10, unlike the real metal; the moments lower that metal by about 8 meV per Sr atom), fcc Al, trigonal Te and trigonal Se.", "No moments survive from a start with parallel spins.", "The band gap is indirect, from the zone-boundary point k = (0, 0, 0.5) to the zone-boundary point k = (0, 1, 0). The least direct gap lies at the zone-boundary point k = (0, 1, 0). Here k is in the reciprocal axes of the conventional cell."]}, "run_times": {"relaxation_and_ground_state": ["The learned potential PET-MAD, first guess at the structure, which DFT may not use (14 atoms): 13 s on 4 vCPUs (AMD EPYC).", "r²SCAN+rVV10 single point, 3 runs (14 atoms): from 8 s (18 k-points) to 17 s (24 k-points, spin-polarised) on 4 vCPUs (AMD EPYC), summing to 37 s.", "r²SCAN+rVV10 relaxation (14 atoms, 24 k-points, 6 steps): 22 s on 4 vCPUs (AMD EPYC).", "r²SCAN+rVV10 single point with band energies, 2 runs (14 atoms, 24 k-points): 15 s (bands at 16 k-points) and 16 s (bands at 51 k-points) on 4 vCPUs (AMD EPYC).", "r²SCAN+rVV10+SOC single point with band energies (14 atoms, 18 k-points, bands at 11 k-points): 47 s on 4 vCPUs (Intel Xeon Platinum 8488C).", "Together these used 10 vCPU-minutes."]}}